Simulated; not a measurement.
{"material": "amorphous Ti₀.₇Y₀.₃O₁.₈₅ on AlGaAs₂", "family": "amorphous insulators on silicon, germanium and other cubic channels", "design": {"channel": "AlGaAs2", "host": "Ti", "guest": "Y", "share": 0.3, "nitrogen": 0}, "what": "one cell of amorphous Ti₀.₇Y₀.₃O₁.₈₅", "formula": "Ti24Y10O63", "method": "Quenched from the melt with the learned potential PET-MAD, which also gave the vibrations, and relaxed with its cell in r²SCAN (our DFT code). The gap with vibrations is from one snapshot, so its difference from the gap at rest is noisy. A gap is at Γ. It passes over one filled level for every 20 anions, and up to as many empty ones that are spread over fewer than ten atoms. Our DFT code is version 0.2.0, and VASP is version 6.6.1, in our patched build r10. PET-MAD gives forces in two ways, as the gradient of its energy and by a quicker direct prediction, which needn't agree with it. This cell was quenched with the gradient, and the glasses in the method's own check against measurements with the direct forces. The optical permittivity is from r²SCAN in VASP.", "check_against_measurements": {"summary": "This method failed its check, against internal photoemission from one group on 12 channels and photoemission from seven groups on silicon. Between channels, a change in the insulator's conduction edge over the channel's valence edge was 0.68 eV off (root mean square), where 0.5 was allowed and predicting no change gives 0.70. A change of insulator was 0.69 eV off for electrons, against 0.64, and 0.87 for holes, against 0.92. Without silica, both were about twice as far off as predicting no change. Against internal photoemission, the conduction edges of insulators other than silica lay 0.5 eV too low on silicon, on average, and 0.5 eV too high on germanium. Barriers for holes were 0.7 eV too high on average, and Al₂O₃'s and HfO₂'s on silicon 0.9 to 2.3 eV too high. Nine of the alloy channels weren't compared, SiGe among them. The channel's gap, which the barrier for electrons subtracts, is unchecked, as are the density, the permittivity and the bonds.", "properties": {}}, "caveats": ["By our own rule, a cell is partly crystallised if its cations' strongest Bragg peak is over half a perfect crystal's. Glassy ones have 0.15 to 0.4 of it, and some lie between.", "The hybrid's gaps of these glasses can miss those of real films by about 2 eV either way. Silica's is 9.9 eV against a measured 8.9 (Afanas'ev and Stesmans, 2000)."], "quench_ps": 14.4, "partly_crystallised": false, "density_g_cm3": 4.022, "optical_permittivity_zz": 4.396, "gap_ev": {"r2scan": 3.442, "hse06": 4.666, "dielectric_dependent_pbe0": 5.215, "dielectric_dependent_pbe0_with_vibrations": 5.107}, "cations": {"Ti": {"anions_around": 5.292, "median_bond_angstrom": 1.926}, "Y": {"anions_around": 7.4, "median_bond_angstrom": 2.335}}, "largest_force_left_ev_angstrom": 0.021, "structure_from_learned_potential": {"lattice_angstrom": [[10.809, 0.0, 0.0], [0.0, 10.809, 0.0], [0.0, 0.0, 10.809]], "sites_fractional": [["O", 0.0764, 0.5344, 0.1128], ["Ti", 0.8685, 0.0835, 0.2163], ["Ti", 0.7138, 0.3254, 0.5556], ["Ti", 0.1677, 0.8923, 0.6438], ["O", 0.7067, 0.9399, 0.7214], ["O", 0.4767, 0.0994, 0.0481], ["O", 0.518, 0.0955, 0.7957], ["Ti", 0.6422, 0.0855, 0.4195], ["O", 0.3385, 0.6053, 0.1544], ["Y", 0.54, 0.5755, 0.0755], ["O", 0.6957, 0.6539, 0.9677], ["O", 0.7696, 0.3787, 0.7105], ["Ti", 0.1532, 0.0468, 0.9739], ["O", 0.6052, 0.8087, 0.4359], ["O", 0.2425, 0.2764, 0.6818], ["O", 0.2129, 0.139, 0.0986], ["O", 0.6137, 0.8919, 0.9776], ["Y", 0.728, 0.667, 0.3735], ["O", 0.7323, 0.5949, 0.7156], ["O", 0.7378, 0.1567, 0.9152], ["O", 0.8006, 0.0225, 0.3936], ["Ti", 0.465, 0.9888, 0.9207], ["O", 0.8134, 0.9436, 0.1471], ["Ti", 0.0093, 0.7742, 0.9308], ["O", 0.0778, 0.4233, 0.4554], ["Y", 0.6447, 0.7608, 0.7978], ["Ti", 0.9277, 0.3908, 0.3867], ["O", 0.0059, 0.0064, 0.5827], ["O", 0.2958, 0.996, 0.9005], ["Y", 0.6191, 0.2519, 0.0432], ["O", 0.3699, 0.7527, 0.3956], ["O", 0.6686, 0.7241, 0.1876], ["O", 0.4444, 0.8162, 0.835], ["O", 0.5923, 0.4177, 0.9146], ["Y", 0.0387, 0.2036, 0.63], ["Ti", 0.7399, 0.8161, 0.0651], ["O", 0.8771, 0.1037, 0.7495], ["O", 0.0238, 0.0038, 0.3219], ["O", 0.3746, 0.2422, 0.4328], ["Ti", 0.6099, 0.4682, 0.7551], ["O", 0.1549, 0.6487, 0.3218], ["O", 0.9557, 0.2855, 0.2662], ["O", 0.7366, 0.4539, 0.4283], ["Ti", 0.8942, 0.9246, 0.7145], ["Ti", 0.9289, 0.9058, 0.4426], ["Ti", 0.4714, 0.8964, 0.4046], ["Ti", 0.8961, 0.5244, 0.7224], ["O", 0.5022, 0.6091, 0.7253], ["O", 0.9602, 0.5967, 0.5937], ["Ti", 0.1647, 0.0205, 0.4206], ["O", 0.0522, 0.8624, 0.7708], ["O", 0.2646, 0.7594, 0.6627], ["O", 0.9235, 0.721, 0.0848], ["O", 0.2535, 0.0268, 0.5956], ["O", 0.3862, 0.5788, 0.9337], ["Y", 0.1519, 0.6196, 0.5352], ["Ti", 0.6927, 0.0974, 0.7551], ["O", 0.1168, 0.8406, 0.4878], ["O", 0.0772, 0.9013, 0.0158], ["O", 0.693, 0.4405, 0.1522], ["O", 0.1741, 0.6913, 0.9258], ["O", 0.0211, 0.3859, 0.7342], ["O", 0.6243, 0.2534, 0.401], ["Ti", 0.229, 0.5679, 0.0207], ["Y", 0.413, 0.1768, 0.6197], ["Ti", 0.9112, 0.1877, 0.9196], ["O", 0.7394, 0.1776, 0.1929], ["O", 0.5083, 0.015, 0.5228], ["O", 0.9157, 0.3437, 0.9762], ["O", 0.306, 0.4994, 0.4481], ["O", 0.0777, 0.1568, 0.8594], ["O", 0.9111, 0.7682, 0.3431], ["O", 0.2058, 0.4052, 0.9535], ["O", 0.1388, 0.1869, 0.447], ["O", 0.6765, 0.1564, 0.5964], ["O", 0.9005, 0.5406, 0.2787], ["Ti", 0.2373, 0.337, 0.4108], ["Ti", 0.361, 0.6737, 0.7908], ["Ti", 0.013, 0.6584, 0.2378], ["Y", 0.3753, 0.1549, 0.2255], ["O", 0.2396, 0.3326, 0.2486], ["O", 0.9669, 0.1243, 0.0664], ["O", 0.4938, 0.3213, 0.1933], ["O", 0.2402, 0.5375, 0.7163], ["O", 0.5268, 0.5479, 0.3094], ["O", 0.5481, 0.361, 0.6383], ["Ti", 0.6059, 0.3969, 0.2932], ["Ti", 0.349, 0.6084, 0.3253], ["O", 0.8532, 0.8314, 0.5801], ["Ti", 0.1832, 0.3984, 0.7809], ["O", 0.3017, 0.9934, 0.3353], ["Y", 0.0909, 0.3088, 0.1111], ["Y", 0.8548, 0.5292, 0.0389], ["O", 0.5446, 0.0176, 0.297], ["O", 0.9448, 0.6005, 0.8649], ["O", 0.8516, 0.8397, 0.8743], ["O", 0.8779, 0.2805, 0.5144]]}, "structure_after_r2scan": {"lattice_angstrom": [[10.7, 0.061, -0.273], [0.061, 10.801, 0.161], [-0.273, 0.161, 10.89]], "sites_fractional": [["O", 0.0745, 0.5343, 0.112], ["Ti", 0.8679, 0.0898, 0.2171], ["Ti", 0.7123, 0.3291, 0.551], ["Ti", 0.1664, 0.8908, 0.6475], ["O", 0.7032, 0.9359, 0.7115], ["O", 0.4762, 0.0996, 0.0469], ["O", 0.5149, 0.0897, 0.7952], ["Ti", 0.642, 0.0845, 0.4262], ["O", 0.3338, 0.62, 0.1543], ["Y", 0.5368, 0.5947, 0.0836], ["O", 0.694, 0.6598, 0.974], ["O", 0.7768, 0.3869, 0.6987], ["Ti", 0.1541, 0.0426, 0.9762], ["O", 0.6085, 0.8057, 0.4365], ["O", 0.247, 0.2688, 0.6945], ["O", 0.2137, 0.1356, 0.1005], ["O", 0.6242, 0.9019, 0.9706], ["Y", 0.7328, 0.667, 0.3775], ["O", 0.7343, 0.6036, 0.7154], ["O", 0.7336, 0.1594, 0.9106], ["O", 0.7989, 0.0258, 0.3924], ["Ti", 0.4657, 0.9889, 0.9258], ["O", 0.8164, 0.9472, 0.1509], ["Ti", 0.0115, 0.7721, 0.9272], ["O", 0.0782, 0.4237, 0.4549], ["Y", 0.6407, 0.7623, 0.8017], ["Ti", 0.927, 0.385, 0.3842], ["O", 0.0043, 0.0057, 0.5864], ["O", 0.2921, 0.9958, 0.9003], ["Y", 0.6129, 0.2579, 0.0333], ["O", 0.3706, 0.7502, 0.3994], ["O", 0.6656, 0.7348, 0.1909], ["O", 0.4396, 0.8057, 0.8594], ["O", 0.6068, 0.4155, 0.8958], ["Y", 0.0408, 0.2019, 0.6351], ["Ti", 0.7456, 0.8187, 0.0714], ["O", 0.8734, 0.0975, 0.7514], ["O", 0.0209, 0.0116, 0.3256], ["O", 0.3777, 0.2405, 0.4322], ["Ti", 0.6137, 0.4743, 0.7422], ["O", 0.1555, 0.6487, 0.3226], ["O", 0.9553, 0.2827, 0.2644], ["O", 0.7398, 0.454, 0.4225], ["Ti", 0.8908, 0.9224, 0.7096], ["Ti", 0.9316, 0.9039, 0.4424], ["Ti", 0.4717, 0.8958, 0.4073], ["Ti", 0.9003, 0.5281, 0.722], ["O", 0.4987, 0.613, 0.7332], ["O", 0.9645, 0.6006, 0.5947], ["Ti", 0.1669, 0.0245, 0.4238], ["O", 0.0531, 0.8603, 0.7724], ["O", 0.2628, 0.7547, 0.6676], ["O", 0.9195, 0.7226, 0.0835], ["O", 0.2561, 0.0224, 0.6006], ["O", 0.3853, 0.5608, 0.9418], ["Y", 0.1569, 0.6162, 0.5362], ["Ti", 0.6902, 0.0914, 0.7551], ["O", 0.1161, 0.8438, 0.4885], ["O", 0.081, 0.8947, 0.017], ["O", 0.6866, 0.4472, 0.1448], ["O", 0.1788, 0.6868, 0.9205], ["O", 0.0245, 0.3851, 0.7341], ["O", 0.6281, 0.2522, 0.3936], ["Ti", 0.2263, 0.5631, 0.0248], ["Y", 0.4122, 0.1728, 0.6204], ["Ti", 0.9066, 0.1875, 0.9191], ["O", 0.737, 0.1849, 0.1843], ["O", 0.509, 0.0093, 0.5252], ["O", 0.9112, 0.3439, 0.9722], ["O", 0.3093, 0.4963, 0.4475], ["O", 0.0746, 0.1562, 0.8631], ["O", 0.9142, 0.767, 0.3426], ["O", 0.2018, 0.4, 0.96], ["O", 0.142, 0.1896, 0.456], ["O", 0.6677, 0.1609, 0.5997], ["O", 0.8984, 0.5396, 0.2745], ["Ti", 0.2383, 0.3373, 0.4077], ["Ti", 0.3568, 0.6679, 0.8042], ["Ti", 0.0086, 0.6587, 0.2366], ["Y", 0.3794, 0.1564, 0.2264], ["O", 0.239, 0.3339, 0.2469], ["O", 0.9646, 0.1239, 0.0677], ["O", 0.4908, 0.3228, 0.183], ["O", 0.2433, 0.5301, 0.7185], ["O", 0.5255, 0.5468, 0.303], ["O", 0.5514, 0.3699, 0.6217], ["Ti", 0.6063, 0.3962, 0.2836], ["Ti", 0.3457, 0.6104, 0.326], ["O", 0.8525, 0.8313, 0.5727], ["Ti", 0.1882, 0.3923, 0.7873], ["O", 0.3008, 0.997, 0.3402], ["Y", 0.0879, 0.3048, 0.1084], ["Y", 0.8512, 0.5276, 0.0358], ["O", 0.5427, 0.0192, 0.3013], ["O", 0.9474, 0.6002, 0.867], ["O", 0.8539, 0.8371, 0.8668], ["O", 0.8788, 0.2757, 0.512]]}, "run_times": ["r²SCAN and HSE06 on the channel's crystal in our DFT code (8 atoms): 41 s on 16 vCPUs (AMD EPYC).", "melt and quench of the insulator on the channel with PET-MAD, 10 runs (231 atoms): 624 to 1,528 s each on 16 vCPUs (AMD EPYC, Intel Xeon).", "r²SCAN relaxation of the stack in our DFT code, 10 runs (231 atoms): 316 to 683 s each on 16 vCPUs (Intel Xeon).", "melt, quench and vibrations of the glass with PET-MAD, on its energy's gradient, 6 runs (97 atoms): 3,360 to 3,659 s each on 4 vCPUs (AMD EPYC).", "r²SCAN relaxation of the glass in our DFT code, 6 runs (97 atoms): 145 to 357 s each on 16 vCPUs (AMD EPYC).", "levels of the glass in our DFT code, once with HSE06 and twice with dielectric-dependent PBE0, 6 runs (97 atoms): 196 to 452 s each on 16 vCPUs (AMD EPYC, Intel Xeon)."]}